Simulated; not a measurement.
{"formula": "AuSb4", "space_group": "P2_1/c", "property": "Mössbauer parameters", "of": {"nucleus": "121Sb"}, "method": {"name": "r²SCAN+rVV10", "program": "dft", "known_error": "In our tests its isomer shifts missed 16 measured ones by 0.5 mm/s on average, and its quadrupole couplings missed 83 measured ones of various elements, three of them Sb's, by 10% in the median."}, "notes": ["The parameters are for atoms at rest. Velocities are for the γ ray of 37.13 keV. The coupling is eQVzz, for the ground level's tabulated quadrupole moment Q of −543 mb (Stone, IAEA, INDC(NDS)-0833, 2021). A site's number counts its element's sites in the structure's order.", "The isomer shift is against InSb, from the density at the nucleus by a straight line that is fitted to the measured shifts of 16 sites. In our tests that line put InSb itself at +0.47 mm/s, and not at zero. How well it ranks similar crystals hasn't been tested.", "Spin–orbit coupling is left out, which can move the gradients at and beside Au and Sb. In our tests it moved some heavy elements' by next to nothing, and Bi's in Bi₂Se₃ by over half."], "structure": {"cell": {"a": 6.039, "b": 6.005, "c": 7.967, "beta": 101.01}, "sites": [["Au", "2a", 0, 0, 0], ["Sb", "4e", 0.2056, 0.1874, 0.75], ["Sb", "4e", 0.362, 0.6705, 0.0616]], "relaxed_in": "r²SCAN+rVV10", "starting_structure": "a calculated one from the Alexandria database"}, "values": {"sites": {"Sb1": {"isomer_shift_mm_per_s": -2.33, "quadrupole_coupling_mm_per_s": 3.39, "Vzz_1e21_V_per_m2": -7.73, "asymmetry": 0.64, "Vzz_axis": "at 13° to its shortest bond (to Au)"}, "Sb2": {"isomer_shift_mm_per_s": -2.57, "quadrupole_coupling_mm_per_s": 3.99, "Vzz_1e21_V_per_m2": -9.11, "asymmetry": 0.67, "Vzz_axis": "at 57° to its shortest bond (to Sb)"}}, "mean_isomer_shift_mm_per_s": -2.45}, "ground_state": {"method": "r²SCAN+rVV10", "program": "dft", "energy_above_hull_meV_per_atom": 80, "magnetic_order": "none"}, "notes_on_the_results": {"notes": ["By Löwdin's projections, Sb1's valence shell holds 1.80 s and 3.27 p electrons, of which the p orbital along the axis of Vzz holds 1.21 electrons, and the two across it 1.03 each on average; Sb2's valence shell holds 1.80 s and 3.22 p electrons, of which the p orbital along the axis of Vzz holds 1.14 electrons, and the two across it 1.04 each on average. These counts move charge from anions to cations, so they compare only between sites with like neighbours, and to about 0.03 electron. In our tests an imbalance of under 0.2 electron followed the gradient poorly. In a few test crystals an s electron was worth about −19 mm/s of shift, and a p electron +1."]}, "run_times": {"this_property": ["r²SCAN+rVV10 single point with electric field gradients, 2 runs (10 atoms): 25 s (672 k-points) and 40 s (1,440 k-points) on 16 vCPUs (AMD EPYC).", "r²SCAN+rVV10 single point (10 atoms, 336 k-points): 20 s on 16 vCPUs (AMD EPYC).", "Together these used 23 vCPU-minutes."]}}